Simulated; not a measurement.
{"formula": "La2CeNiPt2Sn3", "space_group": "Amm2", "property": "electric field gradients and quadrupole couplings", "method": {"name": "r²SCAN", "program": "our DFT code", "known_error": "These runs use our DFT code's usual PAW data, as the ground state did."}, "notes": ["The gradients are for atoms at rest. Vzz is the tensor's principal value of largest size. A coupling is the size of eQVzz/h, for the isotope's tabulated quadrupole moment Q (Stone, IAEA, INDC(NDS)-0833, 2021). A site's number counts its element's sites in the structure's order.", "Spin–orbit coupling is left out, which can move the gradients at and beside Ce, Pt and Sn. In our tests it moved some heavy elements' by next to nothing, and Bi's in Bi₂Se₃ by over half.", "We haven't compared a gradient at Pt with measurement, so the known error doesn't cover it.", "The gradients are those of the magnetic state, whose order, uneven filling of the orbitals or slight distortion can give a site a gradient or an asymmetry that the structure's symmetry forbids. Where it makes a site's atoms differ, the largest is given. An NQR line leaves out the hyperfine field of that order, which would split it.", "The remaining notes are on the crystal's structure and ground state.", "r²SCAN leaves the 4f electron of trivalent Ce at the Fermi level, which can make an insulator a metal. A partly filled 4f shell has several states in r²SCAN, and a calculation can end in one that is up to 0.1 eV per atom above the lowest.", "r²SCAN can give a metal moments that are too large, or that the real one lacks, and can choose the wrong order."], "caution": "Some of these results are doubtful; see the notes after them.", "structure": {"cell": {"a": 4.092, "b": 13.288, "c": 7.66}, "sites": [["La", "4d", 0, 0.2068, 0], ["Ce", "2a", 0, 0, 0.3804], ["Ni", "2a", 0, 0, 0.7904], ["Pt", "4e", 0.5, 0.1637, 0.2952], ["Sn", "2b", 0.5, 0, 0.0322], ["Sn", "4e", 0.5, 0.1184, 0.6729]], "relaxed_in": "r²SCAN", "starting_structure": "a calculated one from the Open Quantum Materials Database"}, "values": {"sites": {"La": {"Vzz_1e21_V_per_m2": -4.6, "asymmetry": 0.62, "isotope": "139La", "quadrupole_coupling_size_MHz": 22.9, "highest_NQR_line_MHz": 4.71}, "Ce": {"Vzz_1e21_V_per_m2": null}, "Ni": {"Vzz_1e21_V_per_m2": 2.69, "asymmetry": 0.06, "isotope": "61Ni", "quadrupole_coupling_size_MHz": 10.5, "highest_NQR_line_MHz": 5.27}, "Pt": {"Vzz_1e21_V_per_m2": 38.6, "asymmetry": 0.11, "Vzz_axis": "along a"}, "Sn1": {"Vzz_1e21_V_per_m2": 9.06, "asymmetry": 0.48}, "Sn2": {"Vzz_1e21_V_per_m2": 8.78, "asymmetry": 0.68}}}, "ground_state": {"method": "r²SCAN", "program": "our DFT code", "energy_above_hull_meV_per_atom": null, "magnetic_order": "antiferromagnetic", "kind_of_order_is_decided_in_this_method": false}, "notes_on_the_results": {"notes": ["In 10²¹ V/m², Vzz comes out as +4.71 (asymmetry 0.87) at Ce. That isn't given as a value, since the f shell may be partly filled, and this calculation can't be relied on for which of its orbitals are filled.", "By Löwdin's projections in our DFT code, Pt's d orbitals hold 9.01 electrons, and dxy + dx²−y² − (dxz + dyz)/2 − dz² is +0.03, with z along the axis of Vzz. These counts move charge from anions to cations, so they compare only between sites with like neighbours, and to about 0.03 electron. A positive imbalance makes Vzz more positive, but uneven p orbitals, which aren't counted, often outweigh it.", "The gradient at Pt is what is left of large parts that cancel.", "The gradient at Ni is less sure than the known error says. In our repeats of gradients over 0.3 × 10²¹ V/m² that passed our other checks, our DFT code's and VASP's sizes differed by over a quarter at 17 of 48 sites of Ni, against 4% of the sites of most other elements.", "At La, Ni, Sn1 and Sn2, a coarser mesh of k-points may change the gradient by up to a quarter, or by 0.04 × 10²¹ V/m² where it is small.", "Where the asymmetry is near 1, Vzz's sign and axis say little.", "The remaining notes are on the crystal's structure and ground state.", "The magnetic order is undecided, since the lowest states are too close to rank with confidence.", "We don't give the energy above the hull and the band gap with spin–orbit coupling, which are in doubt."]}, "run_times": {"this_property": ["Our DFT code, r²SCAN single point with electric field gradients (18 atoms, 480 k-points, spin-polarised): 8.7 min on 16 vCPUs (Intel Xeon).", "Our DFT code, r²SCAN single point with electric field gradients on a coarser k-mesh as a check (18 atoms, 240 k-points, spin-polarised): 3.0 min on 16 vCPUs (Intel Xeon).", "Our DFT code, r²SCAN single point (18 atoms, 240 k-points, spin-polarised): 1.9 min on 16 vCPUs (AMD EPYC).", "Together these used 3.6 vCPU-hours."]}}